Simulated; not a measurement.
{"formula": "As2Se3", "space_group": "C2/m", "property": "dielectric response", "method": {"name": "r²SCAN perturbation theory for the field, and r²SCAN+rVV10 finite displacements for the vibrations, at 0 K", "program": "dft", "known_error": "In our tests against measurements, in r²SCAN, electronic permittivities of main-group and closed-shell compounds were typically 4% too high (65 crystals), and static ones over 40 were from 6 to 130% too high, the largest worst (8, mostly measured at room temperature)."}, "notes": ["In our tests on crystals that have gaps under 1.5 eV and no Pb or Bi, the electronic permittivity was up to 40% off.", "The indices and the reflectance, at normal incidence, hold well below the gap and above the vibrations, and the polarisability is by Clausius and Mossotti's relation. A single permittivity is a mean over directions, and the single index and the reflectance follow from the mean electronic permittivity. The principal indices are listed lowest first, and the birefringence is their spread.", "Tensors have x along a and y in the plane of a and b, and a Born tensor is that of the atom at its site's listed position, with a row for each direction of the field. An element's sites are numbered in the structure's order.", "The listed frequencies are harmonic, at Γ and transverse, with each degenerate set given once. Stability away from Γ wasn't calculated.", "The remaining notes are on the crystal's structure and ground state.", "The measured crystal that matches it was made under high pressure, and may be only metastable at normal pressure.", "A real form can lie above another if it is made at high pressure or temperature. DFT can also misrank two forms, as r²SCAN puts rutile above anatase, and hcp Co above bcc."], "caution": "The crystal's structure or ground state is in some doubt; see the notes after the results.", "structure": {"cell": {"a": 13.679, "b": 3.734, "c": 9.502, "beta": 94.74}, "sites": [["As", "4i", 0.1154, 0, 0.4328], ["As", "4i", 0.2955, 0, 0.8623], ["Se", "4i", 0.1309, 0, 0.9661], ["Se", "4i", 0.2728, 0, 0.3346], ["Se", "4i", 0.4665, 0, 0.7111]], "relaxed_in": "r²SCAN+rVV10", "starting_structure": "a measured one from the Crystallography Open Database"}, "values": {"static_permittivity": 62.2, "electronic_permittivity": 17.5, "ionic_permittivity": 44.6, "refractive_index": 4.19, "principal_refractive_indices": [3.277, 4.381, 4.758], "birefringence": 1.481, "reflectance_below_the_gap": 0.377, "electronic_polarisability_Å3_per_formula_unit": 24.4, "static_permittivity_tensor": [[13.9, 0, -6.4], [0, 96.8, 0], [-6.4, 0, 75.8]], "electronic_permittivity_tensor": [[10.8, 0, -0.3], [0, 22.6, 0], [-0.3, 0, 19.2]], "born_charges_e": [{"site": "As1", "mean": 3.08, "tensor": [[1.43, 0, -0.15], [0, 4.4, 0], [0.62, 0, 3.39]]}, {"site": "As2", "mean": 5.19, "tensor": [[2.12, 0, -1.03], [0, 7.53, 0], [-2.31, 0, 5.92]]}, {"site": "Se1", "mean": -2.9, "tensor": [[-1.35, 0, 0.47], [0, -4.28, 0], [1.11, 0, -3.07]]}, {"site": "Se2", "mean": -3.13, "tensor": [[-0.82, 0, -0.07], [0, -4.43, 0], [-0.74, 0, -4.15]]}, {"site": "Se3", "mean": -2.24, "tensor": [[-1.39, 0, 0.78], [0, -3.23, 0], [1.33, 0, -2.1]]}], "infrared_active_frequencies_cm-1": [45, 69, 91, 92, 123, 136, 141, 153, 184, 217, 247, 251], "permittivity_that_each_adds": [9.24, 3.77, 18.6, 4.9, 3.98, 0.73, 1.73, 0.58, 0.82, 0.01, 0.23, 0.01], "other_optical_frequencies_cm-1": [47, 59, 59, 84, 89, 102, 111, 132, 148, 156, 159, 175, 224, 233, 250], "highest_polar_longitudinal_frequency_cm-1": 255}, "measured": ["Measured on As2Se3 (phase not stated): electronic permittivity 10.5 (along a, 300 K).", "Measured on As2Se3 (phase not stated): electronic permittivity 8.8 (along c, 300 K).", "Measured on As2Se3 (amorphous): refractive index 2.7775 (at 10000 nm, 298 K).", "Measured on As2Se3 (amorphous): refractive index 2.7728 (at 12000 nm).", "Measured on As2Se3 (amorphous, vitreous): refractive index 2.77 (at 8000 nm, interference fringes).", "Measured on As2Se3 (amorphous, vitreous): static permittivity 9.7 (at 36 GHz).", "Measured on As2Se3 (amorphous): static permittivity 12.25."], "ground_state": {"method": "r²SCAN+rVV10", "program": "dft", "energy_above_hull_meV_per_atom": 14, "magnetic_order": "none"}, "notes_on_the_results": {"notes": ["Of the 44.6 that the ions add to the mean permittivity, 18.6 comes from the vibration at 91 cm⁻¹ (kinetic energy 61% Se and 39% As), 9.24 from that at 45 cm⁻¹ (61% Se and 39% As) and 4.90 from that at 92 cm⁻¹ (60% Se and 40% As). The polar vibrations' mean frequency, weighted by what each adds and taken over inverse squares, is 72 cm⁻¹.", "The lowest optical vibration's kinetic energy is 61% Se and 39% As, and the highest one's 60% As and 40% Se.", "The structure's symmetry forbids piezoelectricity.", "The remaining notes are on the crystal's structure and ground state.", "The crystal lies 14 meV per atom above another structure of this formula, a measured one (COD 9011471) in space group P2_1/c, whose strongest bonds, judged by their lengths, form layers.", "At its size, the gap in r²SCAN+rVV10 is typically 20 to 40% too narrow, by our tests, and can be under half the real one."]}, "run_times": {"this_property": ["r²SCAN+rVV10 finite-difference Γ-point phonons with their ground state (10 atoms, 108 k-points): 9.4 min on 16 vCPUs (Intel Xeon).", "r²SCAN DFPT permittivity and Born charges with their ground state (10 atoms, 108 k-points, 240-point k-mesh for the field's response in a reduced basis): 2.5 min on 16 vCPUs (AMD EPYC).", "r²SCAN DFPT permittivity and Born charges with their ground state (10 atoms, 432 k-points, 1,600-point k-mesh for the field's response in a reduced basis): 14 min on 32 vCPUs (Intel Xeon).", "Together these used 10 vCPU-hours."]}}